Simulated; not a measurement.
{"formula": "Pd9Te4", "space_group": "P2_1/c", "property": "surface energy and work function", "of": {"face": "(0 1 0)", "terminations": ["2 Pd, with Pd at 0.22 Å beneath it as cut", "Pd, with Pd at 0.13 Å, Pd at 0.26 Å and Pd at 0.54 Å beneath it as cut"]}, "method": {"name": "r²SCAN on a slab", "program": "dft", "known_error": "In our r²SCAN tests, work functions were 0.2 eV too low on average and up to 0.7 (37 faces of 16 crystals), and five elements' mean surface energies within 21% of measurement; compounds' are untested."}, "notes": ["The surface stress is rough: in our test on one face of a metal, it went from 0.8 to 1.9 N/m with the mesh and the thickness.", "The slab's two sides differ, so its energy and stress are their means, and any pair of numbers is in the order of the terminations.", "The slab is bare and stoichiometric. A learned potential (PET-OMat) chose its cut and starting positions, from which r²SCAN relaxed it, with its middle held. A reconstruction may have been missed, and no other thickness was tried.", "The values leave out spin–orbit coupling."], "caution": "Some of these results are doubtful; see the notes after them.", "structure": {"cell": {"a": 7.517, "b": 14.083, "c": 8.956, "beta": 91.58}, "sites": [["Pd", "4e", -0.0042, 0.1325, 0.1923], ["Pd", "4e", 0.0854, 0.5639, 0.6064], ["Pd", "4e", 0.1524, 0.1708, 0.7015], ["Pd", "4e", 0.2269, 0.6929, 0.8241], ["Pd", "4e", 0.2897, 0.1778, 0.3948], ["Pd", "4e", 0.3348, 0.642, 0.1386], ["Pd", "4e", 0.3916, 0.0474, 0.1427], ["Pd", "4e", 0.4567, 0.0619, 0.6118], ["Pd", "4e", 0.4916, 0.6507, 0.6093], ["Te", "4e", 0.0417, 0.7487, 0.067], ["Te", "4e", 0.2062, 0.5053, 0.8882], ["Te", "4e", 0.253, 0.0041, 0.8537], ["Te", "4e", 0.4498, 0.2376, 0.142]], "relaxed_in": "r²SCAN", "starting_structure": "a measured one from the Crystallography Open Database", "slab": {"atoms": 52, "thickness_A": 14.1, "surface_cell": {"a": 7.52, "b": 8.96, "gamma": 91.6}}}, "values": {"mean_surface_energy_J_per_m2": 0.74, "work_function_eV": [4.72, 4.9], "mean_tensile_surface_stress_averaged_over_directions_N_per_m": 0.8, "outer_atoms_move_out_from_slab_middle_A": [{"Pd": -0.7}, {"Pd": -0.57}]}, "ground_state": {"method": "r²SCAN", "program": "dft", "energy_above_hull_meV_per_atom": 7, "magnetic_order": "none"}, "notes_on_the_results": {"notes": ["Relaxing forms new Pd–Te bonds of 2.61 Å in place of severed ones.", "It moves Te atoms by up to 2.2 Å, so the values are of a face that has rearranged, and may no longer end as it was cut.", "The cut breaks 23.8 Pd–Pd (2.81 to 3.29 Å) and 16.3 Pd–Te (2.65 to 3.09 Å) bonds per nm², besides 1.5 Pd–Te (3.64 Å) contacts, for the two new faces together."]}, "run_times": {"this_property": ["The learned potential PET-OMat, first guess at the structure, which DFT may not use (52 atoms): 11 s on 4 vCPUs (AMD EPYC).", "The learned potential PET-OMat, screening and relaxations of candidate slabs, 3 runs (at most 112 atoms): from 2.8 min (1 face) to 13 min (11 faces) on 16 vCPUs (AMD EPYC), summing to 19 min.", "r²SCAN relaxation in a fixed cell, 2 runs (104 atoms, 15 k-points, cell with vacuum): 2.8 min (6 steps) and 6.4 min (5 steps) on 16 vCPUs.", "r²SCAN single point, 2 runs: 3.7 min (104 atoms, 28 k-points, cell with vacuum) and 5.5 min (52 atoms, 280 k-points) on 16 vCPUs (AMD EPYC).", "r²SCAN single point, 2 runs: 8 s (52 atoms, 256 k-points) and 10 s (104 atoms, 32 k-points, cell with vacuum) on one H100 GPU.", "r²SCAN relaxation in a fixed cell, 3 runs (cell with vacuum): from 6.3 min (52 atoms, 25 k-points, 10 steps) to 12 min (104 atoms, 15 k-points, 13 steps) on 16 vCPUs (AMD EPYC), summing to 27 min.", "r²SCAN single point, 4 runs: from 3.2 min (52 atoms, 56 k-points, cell with vacuum) to 7.1 min (104 atoms, 32 k-points, cell with vacuum) on 16 vCPUs (AMD EPYC), summing to 17 min.", "Together these used 22 vCPU-hours and 18 s of an H100.", "These runs were for 5 cuts of its faces together."]}}